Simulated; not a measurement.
{"formula": "FePd3", "space_group": "Imm2", "property": "magnetic moments under pressure", "method": {"name": "r²SCAN, from cells of slightly less and more volume with the shape and atoms relaxed, at 0 K", "program": "dft", "known_error": "In our tests of r²SCAN on three strongly magnetic metals, the net moment's fall with pressure was within 12% of the measured one in two of them, but three times too small in YFe₂, and in 29 crystals whose d ln m/d ln V was 1 or more, another meta-GGA found no magnetic order in half, and typically differed by a factor of two in the rest."}, "notes": ["The remaining notes are on the crystal's structure and ground state.", "r²SCAN puts the magnetic metals Cr, Fe and Co too low in energy beside many of their compounds, so one that has been made can seem unstable, most of all where that element is among its competing phases.", "r²SCAN can give a metal moments that are too large, or that the real one lacks, and can choose the wrong order."], "caution": "The crystal's structure or ground state is in some doubt; see the notes after the results.", "structure": {"cell": {"a": 2.819, "b": 8.86, "c": 4.639}, "sites": [["Fe", "2a", 0, 0, 0], ["Pd", "2b", 0, 0.5, 0.024], ["Pd", "4d", 0, 0.2651, 0.6254]], "relaxed_in": "r²SCAN", "starting_structure": "a calculated one from the Alexandria database"}, "values": {"log_moment_slope_with_log_volume": 0.15, "hydrostatic_bulk_modulus_GPa": 175}, "measured": ["Measured on Pd3Fe (atomically ordered cubic (Cu3Au type), Pm-3m): bulk modulus 183 GPa (high-pressure powder neutron diffraction)."], "ground_state": {"method": "r²SCAN", "program": "dft", "energy_above_hull_meV_per_atom": 57, "magnetic_order": "ferromagnetic"}, "notes_on_the_results": {"notes": ["With 2% less and more volume (steps of 0.02 in ln V), and the shape and atoms relaxed, in the same magnetic order, the pressure changes by +3.70 and −3.31 GPa, which is a bulk modulus of 175 GPa. Each 1% of volume changes a by 0.37%, b by 0.30% and c by 0.33%.", "The integral of the spin density's size, which is 1.17 μB per atom, changes by −0.32% when squeezed and by +0.30% when stretched, so d ln m/d ln V is 0.15. The net moment changes by −0.009 and +0.009 μB per formula unit.", "The remaining notes are on the crystal's structure and ground state.", "Another structure of this formula, one from the Materials Project in space group Pm-3m, lies 55 meV per atom below the crystal."]}, "run_times": {"this_property": ["r²SCAN relaxation in a fixed cell, 8 runs (4 atoms, 3,645 k-points, spin-polarised): from 45 s (1 step) to 1.9 min (3 steps) on 16 vCPUs (Intel Xeon), summing to 9.6 min."]}}